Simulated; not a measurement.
{"formula": "Hf5Fe4In", "space_group": "P4/mmm", "property": "plasma frequency and Fermi velocity", "method": {"name": "r²SCAN", "program": "The DFT code and BoltzTraP2 26.3.1", "known_error": "In our tests on 28 metals, its plasma frequencies missed the measured ones by 13% in the median and were mostly too high, most of all in the magnets Fe and FeSn, at 1.7 and 2.6 times the measured."}, "notes": ["BoltzTraP2 interpolated the bands from 780 irreducible k-points. The sums over the Fermi surface are at 300 K, without spin–orbit coupling, averaged over magnetic domains. The plasma frequency is Drude's, unscreened. All electrons are taken to have one mean free path λ, which isn't calculated. Correlations that make electrons heavier are left out.", "These are the figures of the magnetic order that is given, and can change much with that order.", "The remaining notes are on the crystal's structure and ground state.", "r²SCAN puts the magnetic metals Cr, Fe and Co too low in energy beside many of their compounds, so one that has been made can seem unstable, most of all where that element is among its competing phases.", "r²SCAN can give a metal moments that are too large, or that the real one lacks, and can choose the wrong order."], "caution": "The crystal's structure or ground state is in some doubt; see the notes after the results.", "structure": {"cell": {"a": 3.16, "c": 16.837}, "sites": [["Hf", "1a", 0, 0, 0], ["Hf", "2g", 0, 0, 0.186], ["Hf", "2g", 0, 0, 0.3719], ["Fe", "2h", 0.5, 0.5, 0.0938], ["Fe", "2h", 0.5, 0.5, 0.2836], ["In", "1d", 0.5, 0.5, 0.5]], "relaxed_in": "r²SCAN", "starting_structure": "a calculated one from the Alexandria database"}, "values": {"plasma_frequency_eV": 2.86, "rms_fermi_velocity_1e5_m_per_s": 3.36, "resistivity_times_mean_free_path_1e-16_ohm_m2": 22.1, "lowest_plasma_frequency_eV": 2.38, "highest_plasma_frequency_eV": 3.07, "resistivity_times_mean_free_path_along_best_axis_1e-16_ohm_m2": 19.1, "resistivity_times_mean_free_path_along_worst_axis_1e-16_ohm_m2": 31.8}, "ground_state": {"method": "r²SCAN", "program": "dft", "energy_above_hull_meV_per_atom": 85, "magnetic_order": "antiferromagnetic"}, "notes_on_the_results": {"notes": ["The plasma frequency is 3.07 eV in the ab plane and 2.38 along c, with a root mean square of 2.86. On their own k-mesh, these sums have 0.47 states per eV and atom at the Fermi level.", "The resistivity times λ is 19.1 × 10⁻¹⁶ Ω m² in the ab plane and 31.8 along c, with a harmonic mean of 22.1.", "The remaining notes are on the crystal's structure and ground state.", "In its magnetic order, a distortion strains the crystal by up to 0.9%, which is averaged out in the structure that is given."]}, "run_times": {"this_property": ["r²SCAN single point with band energies, 9 runs (20 atoms, 256 k-points, spin-polarised): from 87 s (bands at 54 k-points) to 5.0 min (bands at 320 k-points) on 16 vCPUs, summing to 26 min.", "BoltzTraP2, band interpolation and Boltzmann transport, 4 runs (20 atoms, 24 bands): from 7 s (54 irreducible k-points) to 12 s (780 irreducible k-points) on 4 vCPUs (AMD EPYC), summing to 34 s.", "Together these used 7.0 vCPU-hours."]}}